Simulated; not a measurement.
{"formula": "NO3Br", "space_group": "P2_12_12_1", "property": "large polarons", "method": {"name": "r²SCAN+rVV10, by Fröhlich's model and Feynman's solution of it, from the band masses, the Born charges and the vibrations at Γ, with the response to a field in r²SCAN", "program": "dft", "known_error": "In our tests on six simple semiconductors and halides, the electrons' coupling lay within 20% of the value that follows from measurements in five (listed by Devreese, arXiv:cond-mat/0004497) and was half of it in CuCl (whose measured phonon we took from memory), and holes, edges of d or f bands and compounds of Pb, Bi or Po weren't tested."}, "notes": ["Spin–orbit coupling is left out. Where an edge is made of the levels of Br, other than s levels, it can change that carrier's mass severalfold, and the other values change with the mass.", "Masses are in electron masses, at the polar phonons' energy from each band edge, and α is the Fröhlich coupling. The model leaves out short-range forces, which can trap a carrier whatever its α.", "Here k is in the reciprocal vectors of the cell that is given.", "The remaining notes are on the crystal's structure and ground state.", "The gap in r²SCAN+rVV10 is typically 20 to 30% too narrow, by our tests."], "caution": "Some of these results are doubtful; see the notes after them.", "values": {"electron_frohlich_coupling": 3.3, "electron_polaron_binding_meV": 133, "electron_polaron_mass_m_e": null, "hole_frohlich_coupling": 4.64, "hole_polaron_binding_meV": 204, "hole_polaron_mass_m_e": null, "mean_longitudinal_polar_phonon_meV": 42}, "structure": {"cell": {"a": 4.078, "b": 6.507, "c": 11.492}, "sites": [["N", "4a", 0.1722, 0.0131, 0.4719], ["Br", "4a", 0.2394, 0.0202, 0.2308], ["O", "4a", 0.0287, 0.0745, 0.5618], ["O", "4a", 0.0319, 0.0945, 0.3768], ["O", "4a", 0.0988, 0.1008, 0.9669]], "relaxed_in": "r²SCAN+rVV10", "starting_structure": "a calculated one from the Materials Project"}, "ground_state": {"method": "r²SCAN+rVV10", "program": "dft", "energy_above_hull_meV_per_atom": 39, "magnetic_order": "none"}, "notes_on_the_results": {"notes": ["ε∞ is 3.52 and ε₀ is 13.8, and 1/ε∞ − 1/ε₀, as a mean over directions, is 0.165. The longitudinal polar modes that screen most lie between 17 and 155 meV. One mean stands for them only roughly.", "Electrons, at a point near k = (0.17, 0, 0): the conductivity mass is 0.65, and α uses ⟨√m⟩² = 1.3. Summed over the polar modes, α is 3.30, and with a mean phonon of 38 meV the length √(ħ/2mω) is 8.8 Å. The polaron is bound by 133 meV, and its mass is 6.7. With the band's anisotropy, the coupling is taken to add to the polaron's mass as α = 6.57 would in a round band. By direction and band, the masses run from about 0.24 to 8.2 or more, so one mass stands for them only roughly. The polaron's mass counts as no value, since at so strong a coupling it rises steeply with any error in α, and the carrier may trap itself. At Γ the conduction bands are within 0.02 eV of this edge, which a parabola with that conductivity mass wouldn't be, so the electrons' values are rough.", "Holes, at Γ: the conductivity mass is 1.8, and α uses ⟨√m⟩² = 2.2. Summed over the polar modes, α is 4.64, and with a mean phonon of 41 meV the length √(ħ/2mω) is 6.5 Å. The polaron is bound by 204 meV, and its mass is 9.2. With the band's anisotropy, the coupling is taken to add to the polaron's mass as α = 5.50 would in a round band. By direction and band, the masses run from about 1.3 to 9.8 or more, so one mass stands for them only roughly. The polaron's mass counts as no value, since at so strong a coupling it rises steeply with any error in α, and the carrier may trap itself."]}, "run_times": {"this_property": ["r²SCAN+rVV10 finite-difference Γ-point phonons with their ground state (20 atoms, 60 k-points): 2.6 min on 16 vCPUs (Intel Xeon).", "r²SCAN DFPT permittivity and Born charges with their ground state (20 atoms, 60 k-points, further k-points of its own for the field's response): 63 s on 16 vCPUs (AMD EPYC).", "r²SCAN+rVV10 single point with band energies, 2 runs (20 atoms, 30 k-points): 10 s (bands at 99 k-points) and 25 s (bands at 56 k-points) on 16 vCPUs.", "r²SCAN+rVV10 single point with band energies, 2 runs (20 atoms, 30 k-points): 17 s (bands at 4 k-points) and 18 s (bands at 1 k-point) on 4 vCPUs (Intel Xeon).", "Together these used 71 vCPU-minutes."]}}